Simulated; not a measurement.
{"formula": "FeSn2", "space_group": "I4/mcm", "property": "Mössbauer parameters", "of": {"nucleus": "119Sn"}, "method": {"name": "r²SCAN", "program": "dft", "known_error": "In our tests its isomer shifts missed 27 measured ones by 0.12 mm/s on average, and its splittings were typically a quarter off, and too large for tin(II)."}, "notes": ["The parameters are for atoms at rest. The splitting has the sign of eQVzz, for the excited nucleus's tabulated quadrupole moment Q of −132 mb (Stone, IAEA, INDC(NDS)-0833, 2021).", "The hyperfine field rests on the calculated magnetic order, leaves out its orbital and dipolar parts, and isn't given as a value. At Sb in Pd₂MnSb it was 15% too large (Phys. Rev. C 13, OSTI 7362589).", "The isomer shift is against CaSnO₃ or SnO₂, from the density at the nucleus by a straight line that is fitted to measured shifts. How well it ranks similar crystals hasn't been tested.", "Spin–orbit coupling is left out, which can move the gradients at and beside Sn. In our tests it moved some heavy elements' by next to nothing, and Bi's in Bi₂Se₃ by over half.", "The gradients are those of the magnetic state, whose order, uneven filling of the orbitals or slight distortion can give a site a gradient or an asymmetry that the structure's symmetry forbids.", "The remaining notes are on the crystal's structure and ground state.", "r²SCAN puts the magnetic metals Cr, Fe and Co too low in energy beside many of their compounds, so one that has been made can seem unstable, most of all where that element is among its competing phases. r²SCAN puts grey tin, the reference for Sn, about 0.1 eV per atom too far below white tin, the metal (against the real difference in Mehl et al., arXiv:2010.07168). So a metal's formation energy can be about 0.1 eV too high for each Sn atom, as our fit to measured intermetallics also finds, with a wide scatter. That changes its energy above the hull only where elemental Sn is a competing phase.", "r²SCAN can give a metal moments that are too large, or that the real one lacks, and can choose the wrong order."], "structure": {"cell": {"a": 6.589, "c": 5.311}, "sites": [["Fe", "4a", 0, 0, 0.25], ["Sn", "8h", 0.1611, 0.6611, 0]], "relaxed_in": "r²SCAN", "starting_structure": "a measured one from the Crystallography Open Database"}, "values": {"sites": {"Sn": {"isomer_shift_mm_per_s": 2.14, "quadrupole_splitting_mm_per_s": 0.92, "Vzz_1e21_V_per_m2": -10.8, "asymmetry": 0.37, "Vzz_axis": "at right angles to c", "contact_hyperfine_field_T": null}}}, "measured": ["The measured isomer shift of its Sn atoms is 2.18 mm/s, against BaSnO₃, at room temperature, by Mössbauer spectroscopy, on a powder (quoted by Lippens et al., Mössbauer Spectroscopy: Applications in Chemistry and Materials Science, 2023)."], "ground_state": {"method": "r²SCAN", "program": "dft", "energy_above_hull_meV_per_atom": 124, "magnetic_order": "antiferromagnetic"}, "notes_on_the_results": {"notes": ["At Sn the calculation gives a contact hyperfine field of zero.", "By Löwdin's projections, Sn's valence shell holds 1.53 s and 2.67 p electrons, of which the p orbital along the axis of Vzz holds 1.02 electrons, and the two across it 0.83 each on average. These counts move charge from anions to cations, so they compare only between sites with like neighbours, and to about 0.03 electron. So small an imbalance says little about the gradient. In a few test crystals an s electron was worth about +3.6 mm/s of shift, and a p electron −0.4."]}, "run_times": {"this_property": ["r²SCAN single point with electric field gradients, 2 runs (12 atoms, spin-polarised): 25 s (384 k-points) and 61 s (784 k-points) on 16 vCPUs (Intel Xeon).", "r²SCAN single point (12 atoms, 384 k-points, spin-polarised): 34 s on 16 vCPUs (AMD EPYC).", "Together these used 32 vCPU-minutes."]}}